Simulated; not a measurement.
{"material": "amorphous HfSiO₄", "defect": "interstitial H", "method": "These results are calculated by density functional theory, in the hybrid HSE06 unless a key names another functional. The film is modelled by 6 periodic cells, with no surface, which were chosen from 8 for a low energy, a wide gap and few dangling bonds. First the learned potential PET-MAD-S 1.6 quenched them from the melt at about 70 K/ps, with springs to keep hot anions from pairing. r²SCAN then aged each by keeping whichever of over 100 local disturbances lowered it, and r²SCAN+rVV10 relaxed it to zero stress. Plain r²SCAN then relaxed its atoms once more. Each site is a random hollow of a cell. The film only relaxes about the defect, and isn't melted or annealed with it, so an impurity that was there during growth may be bonded otherwise. The search can move the defect by a bond or more, and to another place at each charge. Our plane-wave PAW DFT code relaxed each charge at fixed volume and spin, first in r²SCAN (500 eV) from distorted starts and from the neighbouring charges' structures, and then in HSE06 (450 eV) from the best of those, at Γ. Spin–orbit coupling and zero-point motion are left out. Charged cells have Kumagai and Oba's correction, and vertical levels that of Gake et al., both in our own code, with the film's dielectric constants from perturbation theory in r²SCAN, at Γ in one to three of its cells.", "known_error": "In our tests, mostly on vacancies, H and main-group guests in oxides and nitrides, a site's thermodynamic level in HSE06 moved by 0.05 eV in VASP at the same structures (root mean square), by 0.2 in a cell four times as large, and by 0.2 with 60% more starts, which moved a mean of six sites by 0.1. Most hardly moved, and a few by 1 eV or more. Those starts moved HSE06's vertical levels by 0.4 eV, and formation energies in both HSE06 and r²SCAN by 0.2, apart from two sites in Si₃N₄. Where we compared them, HSE06's gaps of such cells lay from about 1.5 eV under measured ones (SiO₂ and AlN) to about 1 over (Nb₂O₅), so whether a level near an edge is in a real film's gap isn't settled.", "check_against_measurements": "In HSE06, eleven vertical levels in amorphous oxides were 0.9 eV from measured absorption, photoemission and detrapping energies (root mean square), which misses our bar of 0.6, though an absorption also has the attraction that these leave out. The error in a change was 1.2 eV, against 2.1 for predicting none. HSE06's thermodynamic levels in two silicate glasses failed against redox potentials in melts: under 80% of pairs were in order, and changes were worse than predicting none. A melt compensates each charge and these cells don't, and the errors follow the defect's charge, by about 1 eV for each unit.", "definitions": "A level is the Fermi level at which two relaxed charges are equal in energy, whatever barrier lies between them. A vertical level keeps the atoms of its first charge, and has no attraction between electron and hole. Each method's edges are its own highest filled and lowest empty levels of the same cell with nothing added. They can be tail states, and they and the film's own traps can lie on the miscoordinated atoms that a fast quench leaves. U is the level at which a charge gains an electron less that at which it loses one. It is given only at sites where every carrier is on or beside the defect, so its mean needn't be the difference of the mean levels. A carrier counts as spread if under about half of it lies in a sphere of 15 atoms' volume. So small a cell can't hold a shallow, hydrogen-like state. A state with no unpaired electron is spin-restricted. Each method has its own state of each charge, which is the lowest that it found, except that one with a spread carrier has to be 0.7 eV lower to count, and one with a carrier trapped elsewhere 0.5 eV. Charges that weren't tried can be lower, as the film itself can trap further carriers. A bond is any contact within 0.45 Å of the covalent radii's sum that no third atom bridges at over 80°. Formation energies have the Fermi level at the method's own valence edge, and exchange atoms with H₂ molecules. They leave out what the glass itself gained, where undoing the defect shows a gain. An atom's spin or share is that in its Voronoi cell.", "charges_tried": ["+1", "0", "−1"], "site": "8 of 12", "place_angstrom": [2.69, 3.49, 3.6], "the_host_cells_atoms_by_number_of_bonds_in_r2scan": {"Hf": {"5": 3, "6": 8, "7": 5, "8": 2}, "O": {"2": 35, "3": 32, "4": 5}, "Si": {"4": 18}}, "structure_before_relaxing_made_from_the_r2scan_host": {"lattice_angstrom": [[11.216, -0.168, -0.146], [-0.168, 11.274, -0.493], [-0.139, -0.49, 11.715]], "positions_angstrom": {"Hf1": [1.93, 1.25, 8.39], "Hf2": [2.91, 9.06, 1.54], "Hf3": [10.09, 8.39, 4.92], "Hf4": [0.16, 4.84, 1.02], "Hf5": [9.53, 5.81, 10.0], "Hf6": [2.87, 10.13, 9.76], "Hf7": [6.29, 4.38, 2.33], "Hf8": [3.73, 6.86, 9.02], "Hf9": [10.75, 9.46, 1.72], "Hf10": [5.75, 0.67, 1.84], "Hf11": [1.45, 8.65, 7.02], "Hf12": [9.83, 2.53, 3.53], "Hf13": [9.43, 9.12, 8.58], "Hf14": [6.83, 5.53, 8.17], "Hf15": [1.08, 7.36, 10.75], "Hf16": [6.08, 7.21, 0.32], "Hf17": [0.97, 0.13, 5.03], "Hf18": [6.47, 8.53, 9.3], "O19": [9.74, 5.62, 2.14], "O20": [7.27, 0.01, 6.18], "O21": [1.06, 9.47, 5.3], "O22": [1.35, 10.7, 2.19], "O23": [5.61, 6.73, 10.04], "O24": [9.31, 8.12, 2.23], "O25": [11.22, 6.27, -0.28], "O26": [7.49, 9.39, 7.6], "O27": [4.58, 8.04, 1.12], "O28": [2.6, 1.83, 1.89], "O29": [9.45, 2.21, 8.17], "O30": [4.78, 4.81, 3.42], "O31": [7.71, 4.03, 3.76], "O32": [6.89, 4.81, 6.34], "O33": [3.09, 2.79, 7.92], "O34": [0.94, 1.02, 6.74], "O35": [7.64, 3.45, 0.33], "O36": [2.51, 5.75, 4.5], "O37": [10.19, -0.3, 8.95], "O38": [7.93, 9.89, 9.94], "O39": [8.47, 1.25, 4.09], "O40": [7.17, 4.47, 9.86], "O41": [9.7, 3.88, 11.03], "O42": [3.83, 0.64, 9.33], "O43": [7.16, 6.43, 2.04], "O44": [5.62, 9.14, 5.75], "O45": [0.48, 1.97, 9.48], "O46": [6.55, 2.37, 5.43], "O47": [9.89, 2.95, 1.48], "O48": [4.76, 4.96, 8.35], "O49": [11.25, 4.01, 7.08], "O50": [0.69, 6.78, 6.68], "O51": [2.0, 0.77, -0.49], "O52": [8.05, 7.11, 8.97], "O53": [5.71, 2.35, 10.27], "O54": [11.26, 1.35, 3.76], "O55": [1.95, -0.84, 8.53], "O56": [7.51, 0.28, 1.08], "O57": [3.42, 7.96, 6.87], "O58": [9.55, 10.2, 0.39], "O59": [0.28, 7.05, 3.86], "O60": [8.51, 6.8, -0.02], "O61": [8.97, 4.82, 8.13], "O62": [2.76, 0.8, 4.42], "O63": [4.92, 6.66, 5.15], "O64": [4.0, 4.26, 5.93], "O65": [10.4, 7.92, 9.88], "O66": [4.52, 8.95, 9.31], "O67": [2.79, 6.28, 10.58], "O68": [2.41, 8.95, 11.32], "O69": [0.91, 8.43, 1.08], "O70": [9.02, 3.35, 5.86], "O71": [3.8, 10.9, 1.83], "O72": [0.2, 5.91, 9.16], "O73": [5.77, 7.29, 7.58], "O74": [6.1, 0.27, 3.76], "O75": [1.98, 8.13, 9.0], "O76": [10.45, 9.96, 3.64], "O77": [1.57, 5.7, 2.08], "O78": [9.32, 1.36, 10.7], "O79": [4.89, 0.57, -0.14], "O80": [2.42, 5.34, 7.86], "O81": [9.3, 6.49, 4.73], "O82": [10.82, 4.25, 3.93], "O83": [3.54, 2.85, -0.38], "O84": [6.97, 9.04, -0.13], "O85": [8.25, 8.99, 5.14], "O86": [5.72, 2.57, 1.97], "O87": [-0.79, 8.85, 7.06], "O88": [5.74, 5.06, 0.31], "O89": [2.63, 7.98, 3.17], "O90": [1.11, 3.29, 0.37], "Si91": [7.08, 0.92, 4.85], "Si92": [2.23, 2.15, 0.32], "Si93": [10.29, 5.73, 3.76], "Si94": [9.19, 3.06, 0.0], "Si95": [7.47, 3.69, 5.36], "Si96": [4.91, 7.8, 6.26], "Si97": [8.21, -0.95, 0.35], "Si98": [8.7, 6.79, 1.59], "Si99": [3.6, 4.21, 7.48], "Si100": [6.42, 3.61, 10.97], "Si101": [4.05, 5.35, 4.75], "Si102": [7.13, 9.71, 6.02], "Si103": [10.17, 1.27, 9.29], "Si104": [1.81, 6.64, 3.36], "Si105": [4.61, 1.87, -1.09], "Si106": [2.7, 0.56, 2.85], "Si107": [0.77, 5.55, 7.69], "Si108": [9.69, 3.58, 7.34], "H109": [2.69, 3.49, 3.6]}}, "gap_in_hse06_ev": 6.01, "gap_in_r2scan_ev": 4.84, "levels": [{"charges": "+1/0", "above_valence_edge_in_hse06_ev": 5.14, "below_conduction_edge_in_hse06_ev": 0.87, "above_valence_edge_in_r2scan_ev": 4.24, "notes_on_hse06": ["Here the spin changes on the atoms beside the H, and hardly on the H itself."]}, {"charges": "0/−1", "above_valence_edge_in_hse06_ev": 2.62, "below_conduction_edge_in_hse06_ev": 3.39, "above_valence_edge_in_r2scan_ev": 1.75, "notes_on_hse06": ["Here the spin changes on the atoms beside the H, and hardly on the H itself."]}, {"charges": "+1/−1", "above_valence_edge_in_hse06_ev": 3.88, "below_conduction_edge_in_hse06_ev": 2.13, "above_valence_edge_in_r2scan_ev": 3.0}], "vertical_levels": [{"from_charge": "0", "to_charge": "+1", "above_valence_edge_in_hse06_ev": 2.23, "below_conduction_edge_in_hse06_ev": 3.78}, {"from_charge": "0", "to_charge": "−1", "above_valence_edge_in_hse06_ev": 5.82, "below_conduction_edge_in_hse06_ev": 0.19}, {"from_charge": "−1", "to_charge": "0", "above_valence_edge_in_hse06_ev": 0.07, "below_conduction_edge_in_hse06_ev": 5.94}], "u_by_charge_in_hse06_ev": {"0": -2.52}, "states_in_hse06": [{"charge": "+1", "unpaired_electrons": 0, "carriers": "on or beside the defect", "lowest_of_the_charges_tried_at_fermi_levels": "below 3.88 eV", "formation_energy_in_hse06_ev": -3.61, "formation_energy_in_r2scan_ev": -2.73, "correction_included_in_hse06_ev": 0.16, "bonds_of_the_added_H": "O at 0.97 Å", "unpaired_electrons_tried_in_either_method": [0], "starts": {"HSE06": 1, "r²SCAN": 26}, "largest_force_ev_per_angstrom": 0.026, "relaxed_positions_of_atoms_that_moved_over_0.15_angstrom": {"Hf1": [2.0, 1.25, 8.66], "Hf3": [9.79, 8.32, 4.83], "Hf17": [1.14, 0.08, 5.01], "O21": [1.63, 9.7, 5.38], "O24": [9.32, 8.09, 2.4], "O28": [2.49, 1.77, 1.7], "O34": [1.06, 1.2, 6.76], "O44": [5.48, 9.2, 5.86], "O45": [0.4, 2.12, 9.39], "O51": [2.03, 1.01, -0.85], "O54": [11.2, 1.32, 3.95], "O57": [3.4, 7.83, 6.96], "O62": [2.77, 0.99, 4.29], "O65": [10.41, 8.01, 9.76], "O68": [2.32, 9.12, 11.32], "O76": [10.64, 9.83, 3.78], "O85": [8.0, 8.92, 5.06], "O87": [-0.79, 8.95, 6.85], "O90": [1.22, 3.45, 0.21], "Si92": [2.28, 2.27, 0.16], "H109": [0.84, 2.12, 6.54]}}, {"charge": "0", "unpaired_electrons": 1, "carriers": "on or beside the defect", "formation_energy_in_hse06_ev": 1.53, "formation_energy_in_r2scan_ev": 1.52, "bonds_of_the_added_H": "O at 0.96 Å", "atoms_with_most_spin": [{"atom": "Hf12", "spin": 0.56, "from_the_added_atom_angstrom": 2.6, "bonds": "O at 1.91, O at 2.03, O at 2.09, O at 2.14 Å"}, {"atom": "Hf17", "spin": 0.15, "from_the_added_atom_angstrom": 4.4, "bonds": "O at 1.92, O at 1.92, O at 2.02, O at 2.12, O at 2.35 Å"}], "unpaired_electrons_tried_in_either_method": [1], "starts": {"HSE06": 1, "r²SCAN": 30}, "largest_force_ev_per_angstrom": 0.044, "relaxed_positions_of_atoms_that_moved_over_0.15_angstrom": {"Hf3": [9.78, 8.22, 4.74], "Hf9": [10.76, 9.64, 1.78], "Hf12": [10.11, 2.16, 3.31], "Hf13": [9.41, 9.12, 8.41], "Hf17": [1.25, -0.06, 5.15], "O21": [1.82, 9.61, 5.42], "O22": [1.51, 10.68, 2.4], "O24": [9.37, 8.13, 2.44], "O39": [8.75, 1.19, 4.25], "O44": [5.45, 9.18, 5.83], "O47": [9.98, 3.01, 1.35], "O54": [10.68, 0.55, 2.11], "O56": [7.64, 0.26, 1.0], "O57": [3.38, 7.8, 6.98], "O58": [9.47, 9.81, 0.31], "O59": [0.24, 6.87, 3.95], "O62": [2.78, 1.03, 4.43], "O65": [10.42, 7.95, 9.7], "O69": [0.87, 8.62, 1.06], "O74": [6.39, 0.26, 3.66], "O76": [10.68, 9.84, 3.83], "O81": [9.25, 6.26, 4.7], "O82": [10.78, 4.01, 3.78], "O84": [6.85, 9.08, -0.23], "O85": [7.97, 8.82, 5.01], "O87": [-0.8, 8.91, 6.78], "Si91": [7.26, 0.9, 4.84], "Si93": [10.28, 5.52, 3.73], "H109": [-0.72, 0.92, 1.33]}}, {"charge": "−1", "unpaired_electrons": 0, "lowest_of_the_charges_tried_at_fermi_levels": "above 3.88 eV", "formation_energy_in_hse06_ev": 4.15, "formation_energy_in_r2scan_ev": 3.26, "correction_included_in_hse06_ev": 0.1, "bonds_of_the_added_H": "Hf at 1.88, Hf at 2.07 Å", "unpaired_electrons_tried_in_either_method": [0], "starts": {"HSE06": 1, "r²SCAN": 21}, "largest_force_ev_per_angstrom": 0.025, "relaxed_positions_of_atoms_that_moved_over_0.15_angstrom": {"Hf3": [9.81, 8.17, 4.74], "Hf9": [10.76, 9.72, 1.81], "Hf12": [10.16, 2.0, 3.18], "Hf13": [9.43, 9.13, 8.41], "Hf17": [1.28, -0.03, 5.17], "O20": [7.35, -0.09, 6.1], "O21": [1.86, 9.61, 5.44], "O22": [1.59, 10.63, 2.46], "O24": [9.35, 8.12, 2.49], "O34": [1.09, 0.96, 6.8], "O39": [8.69, 1.23, 4.15], "O44": [5.48, 9.16, 5.82], "O46": [6.69, 2.3, 5.42], "O47": [9.96, 3.0, 1.3], "O54": [10.76, 0.44, 2.26], "O56": [7.65, 0.25, 1.01], "O57": [3.4, 7.79, 7.0], "O58": [9.43, 9.72, 0.35], "O59": [0.24, 6.83, 3.92], "O60": [8.51, 6.93, 0.06], "O62": [2.85, 1.02, 4.43], "O65": [10.44, 7.97, 9.71], "O69": [0.89, 8.65, 1.05], "O74": [6.34, 0.26, 3.68], "O76": [10.73, 9.78, 3.89], "O81": [9.28, 6.19, 4.7], "O82": [10.82, 3.97, 3.63], "O84": [6.83, 9.1, -0.24], "O85": [8.0, 8.76, 5.04], "O87": [-0.79, 8.89, 6.8], "Si91": [7.25, 0.9, 4.82], "Si93": [10.28, 5.46, 3.7], "H109": [0.25, 1.67, 4.59]}}]}